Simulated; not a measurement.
{"formula": "Mn2Pd9Au", "space_group": "P4/mmm", "property": "electric field gradients and quadrupole couplings", "method": {"name": "r²SCAN", "program": "our DFT code", "known_error": "These runs use our DFT code's usual PAW data, as the ground state did."}, "notes": ["The gradients are for atoms at rest. Vzz is the tensor's principal value of largest size. A coupling is the size of eQVzz/h, for the isotope's tabulated quadrupole moment Q (Stone, IAEA, INDC(NDS)-0833, 2021). A site's number counts its element's sites in the structure's order.", "Spin–orbit coupling is left out, which can move the gradients at and beside Au. In our tests it moved some heavy elements' by next to nothing, and Bi's in Bi₂Se₃ by over half.", "The gradients are those of the magnetic state, whose order, uneven filling of the orbitals or slight distortion can give a site a gradient or an asymmetry that the structure's symmetry forbids. Where it makes a site's atoms differ, the largest is given. An NQR line leaves out the hyperfine field of that order, which would split it.", "The remaining notes are on the crystal's structure and ground state.", "r²SCAN can give a metal moments that are too large, or that the real one lacks, and can choose the wrong order."], "caution": "Some of these results are doubtful; see the notes after them.", "structure": {"cell": {"a": 3.918, "c": 11.801}, "sites": [["Mn", "2g", 0, 0, 0.335], ["Pd", "1c", 0.5, 0.5, 0], ["Pd", "2e", 0, 0.5, 0.5], ["Pd", "2h", 0.5, 0.5, 0.3363], ["Pd", "4i", 0, 0.5, 0.1722], ["Au", "1a", 0, 0, 0]], "relaxed_in": "r²SCAN", "starting_structure": "a calculated one from the Alexandria database"}, "values": {"sites": {"Mn": {"Vzz_1e21_V_per_m2": -0.3, "asymmetry": 0.0, "isotope": "55Mn", "quadrupole_coupling_size_MHz": 2.4, "highest_NQR_line_MHz": 0.72}, "Pd1": {"Vzz_1e21_V_per_m2": 2.49, "asymmetry": 0.0, "isotope": "105Pd", "quadrupole_coupling_size_MHz": 39.8, "highest_NQR_line_MHz": 11.9}, "Pd2": {"Vzz_1e21_V_per_m2": -2.61, "asymmetry": 0.37, "isotope": "105Pd", "quadrupole_coupling_size_MHz": 41.7, "highest_NQR_line_MHz": 12.2}, "Pd3": {"Vzz_1e21_V_per_m2": -2.12, "asymmetry": 0.0, "isotope": "105Pd", "quadrupole_coupling_size_MHz": 33.8, "highest_NQR_line_MHz": 10.1}, "Pd4": {"Vzz_1e21_V_per_m2": -0.19, "asymmetry": 0.07, "isotope": "105Pd", "quadrupole_coupling_size_MHz": 2.95, "highest_NQR_line_MHz": 0.885}, "Au": {"Vzz_1e21_V_per_m2": 1.73, "asymmetry": 0.0, "Vzz_axis": "along c", "isotope": "197Au", "quadrupole_coupling_size_MHz": 22.9, "highest_NQR_line_MHz": 11.4}}}, "ground_state": {"method": "r²SCAN", "program": "our DFT code", "energy_above_hull_meV_per_atom": 5, "magnetic_order": "antiferromagnetic"}, "notes_on_the_results": {"notes": ["By Löwdin's projections in our DFT code, Au's d orbitals hold 9.71 electrons, and dxy + dx²−y² − (dxz + dyz)/2 − dz² is 0.00, with z along the axis of Vzz. These counts move charge from anions to cations, so they compare only between sites with like neighbours, and to about 0.03 electron. A positive imbalance makes Vzz more positive, but uneven p orbitals, which aren't counted, often outweigh it.", "The gradient at Pd1, Pd2, Pd3 and Pd4 is what is left of large parts that cancel. In our repeats of gradients over 0.3 × 10²¹ V/m² that passed our other checks, our DFT code's and VASP's sizes differed by over a quarter at 3 of 36 sites of Pd.", "The gradient at Au is less sure than the known error says. Those of linear gold(I) were 11 to 38% too small, and those of square-planar gold(III) up to 1.9 mm/s off, most of all where the measured one is near zero.", "At Mn, Pd1, Pd2, Pd3 and Pd4, a coarser mesh of k-points may change the gradient by up to a quarter, or by 0.04 × 10²¹ V/m² where it is small."]}, "run_times": {"this_property": ["Our DFT code, r²SCAN single point with electric field gradients (24 atoms, 512 k-points, spin-polarised): 2.0 min on 16 vCPUs (Intel Xeon).", "Our DFT code, r²SCAN single point with electric field gradients on a coarser k-mesh as a check (24 atoms, 324 k-points, spin-polarised): 3.1 min on 16 vCPUs (Intel Xeon).", "Our DFT code, r²SCAN single point (24 atoms, 324 k-points, spin-polarised): 86 s on 16 vCPUs (AMD EPYC).", "Together these used 1.7 vCPU-hours."]}}